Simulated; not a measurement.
{"material": "amorphous Al₀.₇Ta₀.₃O₁.₈ on monolayer MoTe₂", "family": "amorphous insulators on monolayer channels", "design": {"channel": "MoTe2", "host": "Al", "guest": "Ta", "share": 0.3, "nitrogen": 0}, "what": "one cell of amorphous Al₀.₇Ta₀.₃O₁.₈", "formula": "Al28Ta12O72", "method": "Quenched from the melt with the learned potential PET-MAD, which also gave the vibrations, and relaxed with its cell in r²SCAN (our DFT code). The gap with vibrations is from one snapshot, so its difference from the gap at rest is noisy. A gap is at Γ. It passes over one filled level for every 20 anions, and up to as many empty ones that are spread over fewer than ten atoms. The number of empty levels that are passed over is 2 in r²SCAN, 2 in HSE06, and in dielectric-dependent PBE0 2 at rest and 0 in the snapshot. So those four gaps may not all end on the same level. With no empty level passed over in each, and the same filled ones, the gaps would be 4.27, 5.47, 6.88 and 6.61 eV. Our DFT code is version 0.2.0, and VASP is version 6.6.1, in our patched build r10. PET-MAD gives forces in two ways, as the gradient of its energy and by a quicker direct prediction, which needn't agree with it. This cell was quenched with the gradient, and the glasses in the method's own check against measurements with the direct forces. The optical permittivity is from r²SCAN in VASP.", "check_against_measurements": {"summary": "This method failed its check, against 20 barriers for holes by photoemission on MoS₂ and WS₂ of one or more layers. A change of insulator was 1.31 eV off (root mean square), where 0.5 was allowed and predicting no change gives 1.28. The values were 1.0 eV off, and the worst, one each of TiO₂ and ZnO, 2.5 eV. Three changes of channel on silica were 0.95 eV off, against 0.57. Six conduction edges by internal photoemission were from 0.4 eV too low to 1.4 eV too high. These figures are from before hydrogen was tethered to the anions in the melt. The channel's gap, which the barrier for electrons subtracts, is unchecked, as are the density, the permittivity and the bonds.", "properties": {}}, "caveats": ["By our own rule, a cell is partly crystallised if its cations' strongest Bragg peak is over half a perfect crystal's. Glassy ones have 0.15 to 0.4 of it, and some lie between.", "The hybrid's gaps of these glasses can miss those of real films by about 2 eV either way. Silica's is 9.9 eV against a measured 8.9 (Afanas'ev and Stesmans, 2000)."], "quench_ps": 13.8, "partly_crystallised": false, "density_g_cm3": 4.902, "optical_permittivity_zz": 3.187, "gap_ev": {"r2scan": 4.478, "hse06": 5.632, "dielectric_dependent_pbe0": 7.032, "dielectric_dependent_pbe0_with_vibrations": 6.614}, "cations": {"Al": {"anions_around": 4.464, "median_bond_angstrom": 1.802}, "Ta": {"anions_around": 5.833, "median_bond_angstrom": 1.947}}, "largest_force_left_ev_angstrom": 0.046, "structure_from_learned_potential": {"lattice_angstrom": [[11.181, 0.0, 0.0], [0.0, 11.181, 0.0], [0.0, 0.0, 11.181]], "sites_fractional": [["Al", 0.4433, 0.9538, 0.7055], ["O", 0.8939, 0.0895, 0.1012], ["Ta", 0.649, 0.5525, 0.0254], ["O", 0.061, 0.9968, 0.3596], ["Ta", 0.6603, 0.4745, 0.4558], ["Al", 0.4316, 0.5123, 0.1875], ["Al", 0.4096, 0.499, 0.9319], ["O", 0.4871, 0.6021, 0.6808], ["O", 0.6699, 0.2783, 0.7067], ["O", 0.0434, 0.8993, 0.1379], ["O", 0.8457, 0.869, 0.0256], ["Al", 0.6801, 0.981, 0.7741], ["Ta", 0.1426, 0.9799, 0.6536], ["O", 0.7208, 0.6782, 0.7715], ["O", 0.8855, 0.2492, 0.6648], ["O", 0.1098, 0.3631, 0.5634], ["O", 0.4381, 0.9984, 0.5541], ["Ta", 0.7979, 0.3518, 0.8029], ["O", 0.403, 0.2567, 0.6579], ["Al", 0.7994, 0.2423, 0.3029], ["O", 0.3057, 0.2018, 0.8875], ["O", 0.1907, 0.7231, 0.1888], ["Al", 0.197, 0.6512, 0.0463], ["Al", 0.8343, 0.6075, 0.6905], ["O", 0.1374, 0.0214, 0.9417], ["O", 0.9069, 0.7073, 0.5781], ["O", 0.521, 0.0739, 0.7709], ["O", 0.9954, 0.7846, 0.3219], ["O", 0.1858, 0.0634, 0.1838], ["O", 0.1059, 0.6, 0.4409], ["Al", 0.1733, 0.2546, 0.4626], ["Ta", 0.4601, 0.2185, 0.8398], ["O", 0.2317, 0.9548, 0.5242], ["O", 0.8105, 0.8859, 0.7742], ["O", 0.0743, 0.2126, 0.0312], ["Al", 0.2521, 0.9191, 0.915], ["Al", 0.9629, 0.6769, 0.4297], ["O", 0.6769, 0.2252, 0.2059], ["Ta", 0.6029, 0.7531, 0.2816], ["O", 0.9336, 0.6564, 0.1259], ["O", 0.9058, 0.3158, 0.2093], ["O", 0.5184, 0.8351, 0.4005], ["Al", 0.2836, 0.1719, 0.2598], ["Al", 0.0617, 0.0503, 0.0799], ["O", 0.7561, 0.3376, 0.4215], ["O", 0.8957, 0.4758, 0.754], ["Al", 0.2111, 0.4003, 0.2249], ["Al", 0.4357, 0.1609, 0.5317], ["Al", 0.5672, 0.693, 0.7796], ["Ta", 0.4203, 0.4512, 0.6642], ["O", 0.3163, 0.1895, 0.4295], ["Al", 0.1439, 0.4723, 0.8268], ["O", 0.557, 0.6143, 0.1716], ["O", 0.7662, 0.4802, 0.1276], ["Ta", 0.9193, 0.5107, 0.1998], ["Al", 0.1479, 0.5182, 0.5691], ["Al", 0.372, 0.898, 0.4349], ["O", 0.0865, 0.4798, 0.176], ["Al", 0.767, 0.0072, 0.0375], ["O", 0.1136, 0.5797, 0.7088], ["O", 0.0955, 0.3256, 0.8103], ["O", 0.4432, 0.1338, 0.2203], ["O", 0.8408, 0.1334, 0.4192], ["O", 0.7174, 0.0558, 0.9024], ["O", 0.7238, 0.6911, 0.996], ["O", 0.8837, 0.5584, 0.3549], ["O", 0.5269, 0.2131, 0.9952], ["O", 0.5239, 0.4033, 0.2766], ["O", 0.514, 0.6199, 0.9134], ["O", 0.1548, 0.2814, 0.3119], ["O", 0.4853, 0.388, 0.8254], ["O", 0.3002, 0.4836, 0.8151], ["O", 0.9348, 0.7088, 0.8123], ["O", 0.6242, 0.9935, 0.117], ["Al", 0.2167, 0.648, 0.3296], ["O", 0.6312, 0.6216, 0.3852], ["O", 0.3234, 0.5548, 0.0594], ["Ta", 0.7288, 0.1909, 0.5686], ["Ta", 0.1565, 0.8974, 0.2721], ["O", 0.478, 0.8126, 0.1749], ["O", 0.2595, 0.783, 0.3936], ["O", 0.6963, 0.4518, 0.8935], ["O", 0.9725, 0.9557, 0.5884], ["O", 0.7569, 0.8069, 0.249], ["O", 0.1133, 0.1255, 0.7427], ["O", 0.8616, 0.2858, 0.9379], ["O", 0.3335, 0.9596, 0.2904], ["O", 0.3021, 0.5207, 0.29], ["O", 0.09, 0.8319, 0.7242], ["O", 0.1043, 0.5756, 0.938], ["Al", 0.9066, 0.807, 0.1709], ["Al", 0.0438, 0.256, 0.6687], ["O", 0.7194, 0.0426, 0.631], ["O", 0.5838, 0.1863, 0.4889], ["O", 0.2995, 0.4936, 0.5615], ["O", 0.553, 0.8522, 0.7562], ["Al", 0.0937, 0.6985, 0.8241], ["O", 0.5031, 0.431, 0.0557], ["Al", 0.8119, 0.7743, 0.8933], ["Al", 0.9686, 0.0558, 0.4655], ["Ta", 0.4626, 0.9728, 0.1411], ["Al", 0.9276, 0.8312, 0.6832], ["O", 0.745, 0.5251, 0.5833], ["O", 0.2018, 0.7698, 0.9309], ["O", 0.077, 0.1502, 0.5336], ["O", 0.3269, 0.3076, 0.1695], ["Al", 0.1476, 0.1844, 0.8913], ["O", 0.3787, 0.9584, 0.9997], ["O", 0.293, 0.9447, 0.7596], ["Ta", 0.5254, 0.2766, 0.16], ["Al", 0.926, 0.2414, 0.0706], ["O", 0.5271, 0.4183, 0.5327]]}, "structure_after_r2scan": {"lattice_angstrom": [[11.039, -0.111, 0.094], [-0.111, 11.442, -0.097], [0.094, -0.097, 10.942]], "sites_fractional": [["Al", 0.4479, 0.9546, 0.7028], ["O", 0.8998, 0.09, 0.1062], ["Ta", 0.6433, 0.5561, 0.026], ["O", 0.0506, 0.9908, 0.3601], ["Ta", 0.6793, 0.4793, 0.4606], ["Al", 0.4271, 0.5051, 0.1887], ["Al", 0.406, 0.4966, 0.9273], ["O", 0.4852, 0.6046, 0.6742], ["O", 0.6641, 0.2712, 0.7196], ["O", 0.0458, 0.8965, 0.1359], ["O", 0.8444, 0.8709, 0.0301], ["Al", 0.6852, 0.9843, 0.775], ["Ta", 0.1425, 0.9791, 0.659], ["O", 0.7188, 0.6779, 0.7771], ["O", 0.8835, 0.2555, 0.6672], ["O", 0.1096, 0.3638, 0.5629], ["O", 0.4367, 0.0, 0.5495], ["Ta", 0.8016, 0.3537, 0.8089], ["O", 0.4031, 0.2562, 0.6506], ["Al", 0.7984, 0.2408, 0.3048], ["O", 0.3169, 0.2019, 0.8838], ["O", 0.1919, 0.723, 0.1869], ["Al", 0.1993, 0.651, 0.0425], ["Al", 0.8421, 0.6072, 0.7059], ["O", 0.1411, 0.0199, 0.9379], ["O", 0.9057, 0.7061, 0.5817], ["O", 0.5273, 0.0721, 0.7693], ["O", 0.9958, 0.7794, 0.3235], ["O", 0.1876, 0.0609, 0.1882], ["O", 0.1016, 0.596, 0.4374], ["Al", 0.1682, 0.2563, 0.4572], ["Ta", 0.4728, 0.2243, 0.8267], ["O", 0.2266, 0.9625, 0.5202], ["O", 0.8078, 0.883, 0.7763], ["O", 0.0821, 0.2089, 0.0333], ["Al", 0.254, 0.9165, 0.9153], ["Al", 0.9603, 0.6733, 0.4314], ["O", 0.6751, 0.2264, 0.207], ["Ta", 0.6023, 0.7483, 0.288], ["O", 0.9278, 0.6551, 0.1296], ["O", 0.9038, 0.3177, 0.2107], ["O", 0.5105, 0.822, 0.4104], ["Al", 0.2791, 0.1814, 0.2499], ["Al", 0.065, 0.0482, 0.0811], ["O", 0.7596, 0.3346, 0.4277], ["O", 0.906, 0.4774, 0.7675], ["Al", 0.2045, 0.4025, 0.2172], ["Al", 0.4298, 0.1583, 0.5241], ["Al", 0.5639, 0.6954, 0.7771], ["Ta", 0.4216, 0.4544, 0.6568], ["O", 0.3109, 0.1897, 0.4217], ["Al", 0.1361, 0.4734, 0.8231], ["O", 0.5494, 0.6119, 0.1799], ["O", 0.7581, 0.48, 0.1296], ["Ta", 0.9126, 0.5103, 0.1979], ["Al", 0.149, 0.5155, 0.5629], ["Al", 0.3685, 0.8938, 0.4366], ["O", 0.0801, 0.4779, 0.1682], ["Al", 0.7706, 0.0086, 0.0421], ["O", 0.1143, 0.5816, 0.7038], ["O", 0.098, 0.3245, 0.8125], ["O", 0.4365, 0.1375, 0.209], ["O", 0.8372, 0.133, 0.4186], ["O", 0.7279, 0.0583, 0.9044], ["O", 0.7186, 0.6956, 0.0067], ["O", 0.8739, 0.5541, 0.3607], ["O", 0.5429, 0.2266, 0.9829], ["O", 0.519, 0.4003, 0.2738], ["O", 0.5107, 0.6195, 0.9124], ["O", 0.15, 0.2842, 0.305], ["O", 0.4849, 0.3945, 0.8171], ["O", 0.2958, 0.4825, 0.8087], ["O", 0.9332, 0.7095, 0.8176], ["O", 0.628, 0.0027, 0.1245], ["Al", 0.2144, 0.6494, 0.3274], ["O", 0.6378, 0.6211, 0.3944], ["O", 0.3179, 0.55, 0.0573], ["Ta", 0.7259, 0.192, 0.5708], ["Ta", 0.1537, 0.8956, 0.2751], ["O", 0.4941, 0.8146, 0.171], ["O", 0.2508, 0.783, 0.3989], ["O", 0.6978, 0.4567, 0.8935], ["O", 0.9715, 0.9571, 0.5939], ["O", 0.7572, 0.8081, 0.2584], ["O", 0.1166, 0.1283, 0.7397], ["O", 0.8633, 0.2906, 0.9454], ["O", 0.339, 0.9495, 0.288], ["O", 0.2949, 0.5207, 0.2891], ["O", 0.0893, 0.8307, 0.7241], ["O", 0.1012, 0.579, 0.9357], ["Al", 0.905, 0.8048, 0.1736], ["Al", 0.0445, 0.2555, 0.6689], ["O", 0.7267, 0.045, 0.6294], ["O", 0.5825, 0.1818, 0.4872], ["O", 0.3021, 0.4918, 0.5496], ["O", 0.5519, 0.8518, 0.7541], ["Al", 0.0947, 0.6983, 0.8219], ["O", 0.5003, 0.4339, 0.0517], ["Al", 0.8063, 0.7757, 0.8981], ["Al", 0.9619, 0.0552, 0.4694], ["Ta", 0.4644, 0.9708, 0.1442], ["Al", 0.9266, 0.8307, 0.6833], ["O", 0.7574, 0.5173, 0.599], ["O", 0.206, 0.7686, 0.9278], ["O", 0.0684, 0.1564, 0.529], ["O", 0.3238, 0.3129, 0.1607], ["Al", 0.1572, 0.1861, 0.8896], ["O", 0.3823, 0.9538, 0.9997], ["O", 0.2951, 0.9428, 0.7572], ["Ta", 0.5266, 0.2778, 0.1545], ["Al", 0.9323, 0.2395, 0.0734], ["O", 0.5412, 0.4176, 0.5328]]}, "run_times": ["r²SCAN and HSE06 on the channel in our DFT code, 2 runs (3 to 12 atoms): 17 to 235 s each on 16 vCPUs (AMD EPYC, Intel Xeon).", "melt and quench of the film with PET-MAD, 16 runs (163 atoms): 2,739 to 3,248 s each on 4 vCPUs (AMD EPYC).", "relaxation of the sheet on the film with PET-MAD and D3, 16 runs (199 atoms): 315 to 907 s each on 4 vCPUs (AMD EPYC, Intel Xeon).", "r²SCAN+rVV10 relaxation of the stack in our DFT code, 16 runs (199 atoms): 102 to 354 s each on 16 vCPUs (AMD EPYC, Intel Xeon).", "melt, quench and vibrations of the glass with PET-MAD, on its energy's gradient, 6 runs (112 atoms): 3,404 to 3,529 s each on 4 vCPUs (AMD EPYC).", "r²SCAN relaxation of the glass in our DFT code, 6 runs (112 atoms): 133 to 341 s each on 16 vCPUs (AMD EPYC, Intel Xeon).", "levels of the glass in our DFT code, once with HSE06 and twice with dielectric-dependent PBE0, 6 runs (112 atoms): 190 to 817 s each on 16 vCPUs (AMD EPYC, Intel Xeon)."]}